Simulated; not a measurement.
{"formula": "Mg2Cd2TeSe3", "space_group": "C2", "property": "relaxed structure and formation energy", "method": {"name": "r²SCAN+rVV10", "program": "dft", "known_error": "On compounds with a large volume per atom in our tests, it missed measured formation enthalpies by 0.06 eV per atom and volumes by 1.7% on average. Its competing phases and elements may have used one too. Put on one zero, their energies agreed within 0.13 meV per atom in nine of ten, but about one magnetic run in fifty ended in another state."}, "notes": ["A learned potential took the relaxation's first steps, and DFT finished it. No distortion of lower symmetry was looked for, except any that an order of spins or orbitals brings, so the crystal may be unstable against one.", "The values with spin–orbit coupling rest on a further run, with no atom moved. All the others leave it out.", "The hull is built from a list of measured and predicted phases of these elements, in the same method. Most of those were relaxed by a learned potential and then loosely by DFT, which in a few left the potential's cell as it was.", "A label such as Se1 counts that element's sites, in the structure's order.", "Our list of phases has no other structure of this formula, so none was compared.", "The gap in r²SCAN+rVV10 is typically 20 to 30% too narrow, by our tests.", "With spin–orbit coupling a gap in r²SCAN+rVV10 is usually too narrow, so it needn't be nearer the real one than the gap without."], "values": {"formation_energy_eV_per_atom": -0.999, "energy_above_hull_meV_per_atom": 49, "cohesive_energy_eV_per_atom": 3.11, "band_gap_eV": 1.97, "gap_is_direct": true, "least_direct_gap_eV": 1.97, "density_g_per_cm3": 4.61, "volume_Å3_per_atom": 28.74, "magnetic_order": "none", "formation_energy_with_spin_orbit_eV_per_atom": -0.995, "band_gap_with_spin_orbit_eV": 1.82, "least_direct_gap_with_spin_orbit_eV": 1.82, "dimensions_of_bonding": 3, "is_polar": true, "nearest_neighbours_Å": {"Mg–Se": 2.56, "Cd–Se": 2.65, "Mg–Te": 2.76}, "neighbours": {"Mg": "3 Se (1 at 2.56 and 2 at 2.57 Å) and 1 Te at 2.76 Å [MgSe₃Te tetrahedron, angles 105 to 113°]", "Cd": "3 Se (1 at 2.65 and 2 at 2.67 Å) and 1 Te at 2.79 Å [CdSe₃Te tetrahedron]", "Te": "2 Mg at 2.76 Å and 2 Cd at 2.79 Å", "Se1": "2 Mg at 2.56 Å and 2 Cd at 2.65 Å", "Se2": "2 Mg at 2.57 Å and 2 Cd at 2.67 Å"}, "lowest_mixture_of_other_formulas": [{"formula": "MgSe", "space_group": "Fm-3m", "share_of_atoms": 0.5, "formation_energy_eV_per_atom": -1.473, "structure_is_from": "the Materials Project"}, {"formula": "CdSe", "space_group": "P6_3mc", "share_of_atoms": 0.25, "formation_energy_eV_per_atom": -0.726, "structure_is_from": "the Materials Project"}, {"formula": "CdTe", "space_group": "F-43m", "share_of_atoms": 0.25, "formation_energy_eV_per_atom": -0.517, "structure_is_from": "the Materials Project"}], "energy_above_that_mixture_meV_per_atom": 49}, "structure": {"cell": {"a": 13.672, "b": 6.128, "c": 6.129, "beta": 116.44}, "sites": [["Mg", "4c", 0.132, 0, 0.3975], ["Cd", "4c", 0.128, 0.4753, 0.8691], ["Te", "2a", 0, 0.7496, 0], ["Se", "2b", 0, 0.2245, 0.5], ["Se", "4c", 0.25, 0.2359, 0.2595]], "relaxed_in": "r²SCAN+rVV10", "before_relaxation": {"source": "a calculated one from the Open Quantum Materials Database", "space_group": "C2", "cell": {"a": 13.838, "b": 6.206, "c": 6.206, "beta": 116.57}, "sites": [["Mg", "4c", 0.1311, 0, 0.3954], ["Cd", "4c", 0.1287, 0.4766, 0.8692], ["Te", "2a", 0, 0.7494, 0], ["Se", "2b", 0, 0.2242, 0.5], ["Se", "4c", 0.2499, 0.2374, 0.2618]]}}, "notes_on_the_results": {"notes": ["Through its 1 Te and 3 Se, Mg shares corners with 4 Mg (Mg–Se/Te–Mg 110 to 115°) and 8 Cd. Through its 1 Te and 3 Se, Cd shares corners with 8 Mg and 4 Cd (Cd–Se/Te–Cd 106 to 109°).", "The formation energy is relative to hcp Mg, hcp Cd, trigonal Te and trigonal Se.", "No moments survive from a start with parallel spins.", "The band gap is direct, at Γ."]}, "run_times": {"relaxation_and_ground_state": ["The learned potential PET-MAD, first guess at the structure, which DFT may not use (8 atoms): 12 s on 4 vCPUs (AMD EPYC).", "r²SCAN+rVV10 single point, 3 runs (8 atoms): from 9 s (32 k-points) to 26 s (200 k-points) on 4 vCPUs (AMD EPYC), summing to 51 s.", "r²SCAN+rVV10 relaxation (8 atoms, 36 k-points, 5 steps): 20 s on 4 vCPUs (AMD EPYC).", "r²SCAN+rVV10 single point with band energies (8 atoms, 36 k-points, bands at 106 k-points): 11 s on 16 vCPUs (AMD EPYC).", "r²SCAN+rVV10 single point with band energies (8 atoms, 36 k-points, bands at 5 k-points): 9 s on 4 vCPUs (AMD EPYC).", "r²SCAN+rVV10+SOC single point with band energies, 2 runs (8 atoms, 32 k-points): 13 s (bands at 10 k-points) and 16 s (with a search for the band edges over many further k-points) on 16 vCPUs (AMD EPYC).", "Together these used 17 vCPU-minutes."]}}